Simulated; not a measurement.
{"material": "3 layers of InSe, stacked as AbbA CaaC AbbA, with added electrons or holes", "series": ["3 layers of InSe, stacked as AbbA CaaC AbbA: the density of added electrons changes"], "method": "Plane-wave PAW DFT in VASP, for free-standing layers, in r²SCAN+rVV10, rev-vdW-DF2, rev-vdW-DF2 with spin–orbit coupling and LDA at 380 eV and 24×24 k-points. Each method's structures were relaxed with no field or carriers, and their atoms are held, so only the electrons respond. Electrons are added, or for a negative density taken away, with Fermi–Dirac fillings at 300 K and a truncated Coulomb interaction. So their field is the same on both sides, as between two distant, equal gates. A point is null where that field would pull the electrons out into the vacuum. Energies are the electrons' free energies. There is no magnetism, and spin–orbit coupling only where it's named, though it can decide which valleys the carriers fill. VASP's BRMIX warning comes at the first mixing, since the runs start from neutral atoms. At +0.3×10¹³ electrons/cm² the carriers can fill light pockets, so all but the energies are from 42×42 k-points. Each layer's type of structure is assumed, and it may never have been made in that form. The FFT grids are set by hand, so that compared runs share them, and VASP warns wherever one is under its accurate size.", "definitions": "A stacking's letters are its planes' sites from the bottom, with capitals for the anions and a space between layers. The potential's step is the electrostatic potential in the vacuum above less that below, and so is positive where the dipole points up. With carriers, each side's sloping potential is carried on to the plane midway between the outermost atoms. Each list runs over the stated points.", "known_errors": ["Against measurements, r²SCAN+rVV10's mean absolute error, as a share of their mean, is 38% for the steps of MoS₂'s and WSe₂'s bilayers with up to 5×10¹² carriers/cm² (Deb et al., arXiv:2206.12215; 9 values, mostly too high; 82% in changes between like cases, with 8 of 13 the right way; mark missed). The marks are our own, and were set beforehand. In rev-vdW-DF2 with spin–orbit coupling the error is 52%, with 13 of those changes the right way. Those devices had one gate, where this calculation has two, and their authors warn that the probe underestimates the step under a gate.", "With the atoms held, the lattice's own response is missing."], "added_electrons_1e13_per_cm2": [-3, -1, -0.3, 0, 0.3, 1, 3], "stack": {"potential's_step_mV": {"r²SCAN+rVV10": [0.0, 0.0, 0.0, 0.0, 0.1, 0.0, 0.0], "rev-vdW-DF2": [0.0, 0.0, 0.0, 0.0, 0.0, 0.0, 0.1], "rev-vdW-DF2 with spin–orbit coupling": [0.0, 0.0, 0.0, 0.0, 0.0, 0.0, 0.0], "LDA": [0.0, 0.0, 0.0, 0.0, 0.0, 0.0, 0.0]}, "carriers'_share_on_each_layer_from_the_bottom": {"r²SCAN+rVV10": [[0.28, 0.43, 0.28], [0.26, 0.47, 0.26], [0.26, 0.49, 0.26], null, [0.31, 0.38, 0.31], [0.31, 0.37, 0.31], [0.33, 0.33, 0.33]], "rev-vdW-DF2": [[0.29, 0.43, 0.29], [0.27, 0.46, 0.27], [0.26, 0.47, 0.26], null, [0.33, 0.35, 0.33], [0.33, 0.35, 0.33], [0.33, 0.34, 0.33]], "rev-vdW-DF2 with spin–orbit coupling": [[0.29, 0.42, 0.29], [0.27, 0.46, 0.27], [0.27, 0.47, 0.27], null, [0.33, 0.34, 0.33], [0.33, 0.34, 0.33], [0.33, 0.33, 0.33]], "LDA": [[0.28, 0.44, 0.28], [0.27, 0.47, 0.27], [0.26, 0.48, 0.26], null, [0.33, 0.34, 0.33], [0.33, 0.34, 0.33], [0.33, 0.33, 0.33]]}, "Fermi_level_over_the_carriers'_band_edge_meV": {"r²SCAN+rVV10": [10.0, 47.0, 80.0, null, 37.0, 128.0, 362.0], "rev-vdW-DF2": [13.0, 49.0, 82.0, null, 45.0, 144.0, 404.0], "rev-vdW-DF2 with spin–orbit coupling": [12.0, 48.0, 81.0, null, 45.0, 146.0, 407.0], "LDA": [14.0, 50.0, 84.0, null, 47.0, 154.0, 428.0]}}, "r²SCAN+rVV10_structure_of_the_stack": {"cell_A": [[3.4685, -2.0026, 0.0], [3.4685, 2.0026, 0.0], [0.0, 0.0, 37.0]], "fractional_positions": {"Se": "0.0000 0.0000 0.1989; 0.0000 0.0000 0.3434; 0.6667 0.6667 0.4278; 0.6667 0.6667 0.5722; 0.0000 0.0000 0.6566; 0.0000 0.0000 0.8011", "In": "0.3333 0.3333 0.2334; 0.3333 0.3333 0.3088; 0.0000 0.0000 0.4623; 0.0000 0.0000 0.5377; 0.3333 0.3333 0.6912; 0.3333 0.3333 0.7666"}}, "run_times": ["r²SCAN+rVV10 relaxation in VASP, 2 runs (4 atoms): 139 to 314 s each on 8 vCPUs (AMD EPYC, Intel Xeon).", "r²SCAN+rVV10 relaxation in VASP (12 atoms): 748 s on 16 vCPUs (AMD EPYC).", "r²SCAN+rVV10 single point with carriers in VASP, 8 runs (12 atoms): 416 to 1,809 s each on 32 vCPUs (AMD EPYC).", "rev-vdW-DF2 relaxation in VASP, 2 runs (4 to 12 atoms): 170 to 413 s each on 8 vCPUs (AMD EPYC).", "rev-vdW-DF2 single point with carriers in VASP, 8 runs (12 atoms): 155 to 870 s each on 32 vCPUs (AMD EPYC, Intel Xeon).", "rev-vdW-DF2 single point with carriers and spin–orbit coupling in VASP, 8 runs (12 atoms): 2,490 to 7,282 s each on 32 vCPUs (AMD EPYC, Intel Xeon).", "LDA relaxation in VASP, 2 runs (4 to 12 atoms): 49 to 335 s each on 8 vCPUs (AMD EPYC).", "LDA single point with carriers in VASP, 8 runs (12 atoms): 151 to 379 s each on 32 vCPUs (AMD EPYC)."]}